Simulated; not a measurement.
{"formula": "LiBa3US6", "space_group": "R-3c", "property": "band gap", "method": {"name": "HSE06, without phonons or spin–orbit coupling", "program": "dft", "known_error": "We have no test on such magnets, and in our tests on four magnetic dioxides of actinides HSE06 missed the measured gap by 0.3 eV on average."}, "notes": ["Spin–orbit coupling, which is left out, splits a partly filled f shell, and may change this gap markedly.", "Coordinates of k are in the reciprocal axes of the conventional cell.", "The remaining notes are on the crystal's structure and ground state.", "A partly filled 5f shell has several states in r²SCAN, and a calculation can end in one that is up to 0.1 eV per atom above the lowest, with another gap and another ranking of the magnetic orders.", "The ground state's moments on uranium are the spins alone, without the orbital moments that spin–orbit coupling brings. The real moments on uranium, and their order, may be quite different, or they may vanish.", "r²SCAN puts the filled 5f levels of uranium too high and the empty ones too low, so the real gap may be much wider than r²SCAN's.", "r²SCAN+rVV10 can choose the wrong magnetic order, or give one to a crystal that really has none."], "structure": {"cell": {"a": 12.207, "c": 13.884}, "sites": [["Li", "6a", 0, 0, 0.25], ["Ba", "18e", 0.3741, 0, 0.25], ["U", "6b", 0, 0, 0], ["S", "36f", 0.0261, 0.1835, 0.3884]], "relaxed_in": "r²SCAN+rVV10", "starting_structure": "a guess, made by putting other elements into another crystal's structure, and relaxing or resizing it with learned potentials"}, "values": {"band_gap_eV": 2.7, "gap_type": "direct", "valence_top_at": "zone-boundary point k = (0.5, 0.5, 0)", "conduction_bottom_at": "zone-boundary point k = (0.5, 0.5, 0)", "least_direct_gap_eV": 2.7, "band_gap_with_spin_orbit_eV": null}, "ground_state": {"method": "r²SCAN+rVV10", "program": "dft", "energy_above_hull_meV_per_atom": 0, "band_gap_eV": 1.49, "band_gap_with_spin_orbit_eV": 1.25, "magnetic_order": "antiferromagnetic"}, "notes_on_the_results": {"notes": ["HSE06 with spin–orbit coupling isn't set up here for magnets. The change that the coupling makes in r²SCAN+rVV10 would leave a gap of 2.47 eV, but what it does to this partly filled shell there needn't hold in HSE06."]}, "run_times": {"this_property": ["HSE06 single point with band energies (22 atoms, 3×3×3 k-mesh, bands at 3 k-points, spin-polarised): 12 min on 16 vCPUs (Intel Xeon).", "HSE06 single point with band energies (22 atoms, 3×3×3 k-mesh, bands at 3 k-points, spin-polarised): 3.1 min on 32 vCPUs (AMD EPYC).", "PBEsol+U single point, 2 runs (22 atoms, 2×2×2 k-mesh, spin-polarised): 28 to 36 s each on 4 vCPUs (Intel Xeon).", "PBEsol+U search for the lowest filling of the orbitals (22 atoms, 2×2×2 k-mesh, spin-polarised, light settings): 28 s on 4 vCPUs (Intel Xeon).", "Together these used 5.0 vCPU-hours."]}}